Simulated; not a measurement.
{"formula": "Ca2Fe2Si2C", "space_group": "C2/m", "property": "surface energy and work function", "of": {"face": "(0 0 1)", "termination": "Ca, with Si at 0.13 Å beneath it as cut"}, "method": {"name": "r²SCAN on a slab", "program": "dft", "known_error": "In our r²SCAN tests on four faces of Fe and Ni, work functions were 0.25 to 1.0 eV too low, and Fe's mean surface energy matched measurement; other magnets' are untested."}, "notes": ["The slab was started in the crystal's magnetic order, and no other was tried at the face.", "The surface stress is rough: in our test on one face of a metal, it went from 0.8 to 1.9 N/m with the mesh and the thickness.", "The moments are sizes, for each element's outermost atoms, however deep those lie. Each is within a sphere whose radius is about 0.4 of its atom's shortest bond, so a change in that bond at the face changes the value by that alone.", "The cut breaks 18.8 Ca–Si (3.15 Å) and 9.4 Ca–Fe (3.26 Å) bonds per nm², for the two new faces together.", "The slab is bare and stoichiometric. A learned potential (PET-OMat) chose its cut and starting positions, from which r²SCAN relaxed it. A reconstruction may have been missed, and no other thickness was tried.", "The remaining notes are on the crystal's structure and ground state.", "r²SCAN puts the magnetic metals Cr, Fe and Co too low in energy beside many of their compounds, so one that has been made can seem unstable, most of all where that element is among its competing phases.", "r²SCAN can give a metal moments that are too large, or that the real one lacks, and can choose the wrong order."], "structure": {"cell": {"a": 10.678, "b": 3.975, "c": 6.981, "beta": 130.8}, "sites": [["Ca", "4i", 0.4351, 0, 0.7029], ["Fe", "4i", 0.1976, 0, 0.0886], ["Si", "4i", 0.1631, 0, 0.7273], ["C", "2a", 0, 0, 0]], "relaxed_in": "r²SCAN", "starting_structure": "a calculated one, made by putting other elements into a structure from the Materials Project or the Crystallography Open Database and relaxing it with the learned potential PET-OMat", "slab": {"atoms": 14, "thickness_A": 10.6, "surface_cell": {"a": 3.98, "b": 5.7, "gamma": 110.4}}}, "values": {"surface_energy_J_per_m2": 0.8, "work_function_eV": 2.71, "tensile_surface_stress_averaged_over_directions_N_per_m": 0.0, "outer_atoms_move_out_from_slab_middle_A": {"Ca": -0.05}, "moment_within_spheres_of_topmost_atoms_μB": {"Fe": 0.94}, "their_moment_within_spheres_in_the_crystal_μB": {"Fe": 1.13}}, "ground_state": {"method": "r²SCAN", "program": "dft", "energy_above_hull_meV_per_atom": 65, "magnetic_order": "antiferromagnetic"}, "run_times": {"this_property": ["The learned potential PET-OMat, first guess at the structure, which DFT may not use (7 atoms): 17 s on 4 vCPUs (Intel Xeon).", "The learned potential PET-OMat, screening and relaxations of candidate slabs, 3 runs (at most 96 atoms): from 36 s (1 face) to 3.0 min (15 faces) on 16 vCPUs (AMD EPYC), summing to 4.3 min.", "r²SCAN relaxation in a fixed cell, 5 runs (spin-polarised, cell with vacuum): from 43 s (14 atoms, 100 k-points, 5 steps) to 3.7 min (42 atoms, 30 k-points, 6 steps) on 16 vCPUs (AMD EPYC), summing to 10 min.", "r²SCAN single point, 10 runs (spin-polarised): from 39 s (14 atoms, 196 k-points, cell with vacuum) to 4.0 min (42 atoms, 56 k-points, cell with vacuum) on 16 vCPUs (AMD EPYC), summing to 21 min.", "Together these used 9.5 vCPU-hours.", "These runs were for 5 cuts of its faces together."]}}